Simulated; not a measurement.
{"formula": "NiAuZn3", "space_group": "P2_1/m", "property": "optical response and colour of a metal", "method": {"name": "r²SCAN", "program": "dft", "known_error": "In our tests on 21 metals, its reflectance near 633 nm missed the measured one by 4 percentage points in the median, but by 19 to 28 in copper, TiN and AuAl₂, and in an earlier test by 38 in VN."}, "notes": ["The spectrum is that of independent particles, without local fields or spin–orbit coupling. The free electrons' damping isn't calculated, but taken as 0.1 eV. The transitions between bands are smeared by 0.1 eV, and their lifetimes, which would smooth peaks and dips, are left out.", "A reflectance is a flat surface's at normal incidence, and the colour is that of its mirror reflection in daylight. They and ε are means over polarisations. The film is free-standing and has that mean ε, and the sunlight is AM1.5G. The sphere is far smaller than the wavelength, and a value for a range is a mean over photon energy. The dip is the lowest clear local minimum from 390 to 750 nm, and its place is only rough.", "r²SCAN puts the filled d bands of Au too high, so any transitions from them begin too low, in a true metal by some tenths of an eV.", "The lowest plasmon is taken as the first energy at which ε₁ rises through zero with an ε₂ under 2, or under 5 if that zero is sharp. The strongest peak of energy loss can lie far higher. Over 8 eV ε₁ often grazes zero, so the plasmon can be many eV wide, and another zero could have counted. Its energy hasn't been tested against measurement."], "structure": {"cell": {"a": 5.959, "b": 3.708, "c": 6.24, "beta": 93.87}, "sites": [["Ni", "2e", 0.237, 0.25, 0.2781], ["Au", "2e", 0.6685, 0.25, 0.0573], ["Zn", "2e", 0.0339, 0.25, 0.8465], ["Zn", "2e", 0.4693, 0.25, 0.6499], ["Zn", "2e", 0.8518, 0.25, 0.459]], "relaxed_in": "r²SCAN", "starting_structure": "a calculated one from the Alexandria database"}, "values": {"unscreened_plasma_energy_of_free_electrons_eV": 6.14, "least_unscreened_plasma_energy_over_polarisations_eV": 5.09, "polarisation_of_plasmon_and_onset": "in the direction in which the crystal conducts best", "lowest_plasmon_eV": 11.77, "interband_onset_eV": null, "reflectance_percent": {"450 nm": 60, "550 nm": 57, "633 nm": 60, "650 nm": 61}, "permittivity_at_633_nm": {"ε1": -6.4, "ε2": 18}, "dip_in_reflectance": {"wavelength_nm": 560, "reflectance_percent": 57}, "interband_ε2": {"0.5 eV": 77, "0.75 eV": 42, "1 eV": 33, "1.25 eV": 26, "1.5 eV": 22, "2 eV": 18, "3 eV": 15, "5 eV": 5.9}, "plasmonic_quality_−ε1/ε2_at_633_nm": 0.35, "colour_CIELAB": {"L*": 81, "a*": 2, "b*": -2, "C*": 3}, "sunlight_absorbed_by_an_opaque_piece_percent": 32, "daylight_through_a_10_nm_film_percent": 22, "width_of_hyperbolic_range_eV": 0.0, "absorption_of_a_small_sphere_in_water_um2_per_um3": {"400 to 700 nm": 14, "700 to 1350 nm": 4.2}, "mean_interband_ε2_from_800_to_2500_nm": 36}, "ground_state": {"method": "r²SCAN", "program": "dft", "energy_above_hull_meV_per_atom": 60, "magnetic_order": "none"}, "notes_on_the_results": {"notes": ["The free electrons' plasma energy is 6.14 eV (6.9 at 39° from a, 6.3 along b and 5.1 at 35° from c). The plasmon is given for light polarised in the direction in which the crystal conducts best. With the transitions between bands, the lowest plasmon lies at 11.77 eV, where that polarisation's ε₁ rises through zero and ε₂, with the free electrons' part, is 1.7.", "For light polarised in the direction in which the crystal conducts best, the ε₂ of the transitions between bands is already over 1 at 0.3 eV, the lowest energy that is looked at, so no onset is given. A clear window, in which it stays under 1 just above the plasmon, is looked for only where the plasmon lies under 5 eV.", "At 633 nm, depending on the polarisation, the reflectance runs from 58 to 63%, a contrast of 5 points.", "The absorption of a small sphere of it in water has no strong, clear peak between 0.5 and 5 eV, but rises to 89 μm² per μm³ by 5 eV. The sphere's plasmon needs ε₁ near −3.5 and a small ε₂."]}, "run_times": {"this_property": ["r²SCAN single point with independent-particle optics (10 atoms, 432 k-points, 216-point k-mesh for the optics, 130 bands, k·p interpolation between the k-points): 4.7 min on 4 vCPUs (Intel Xeon)."]}}